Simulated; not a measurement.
{"formula": "GaNb3O9", "space_group": "Pmc2_1", "property": "spin–orbit splittings at the band edges", "method": {"name": "r²SCAN with spin–orbit coupling", "program": "dft", "known_error": "In our tests on 11 semiconductors with no atom heavier than tellurium, r²SCAN's split-off energies were typically 5% under the measured ones (in Carrier and Wei, arXiv:cond-mat/0403409), while its gaps are usually too narrow, and its spin splittings have had only one test against measurement (Sakano et al., arXiv:1205.3005)."}, "notes": ["The bands, and so the gap, were made self-consistent with spin–orbit coupling, with no atom moved.", "Coordinates of k are in the reciprocal axes of the conventional cell.", "The remaining notes are on the crystal's structure and ground state.", "In a wide-gap oxide of Ti, V, Nb, Ta, Mo or W, the gap in r²SCAN is typically 0 to 15% below the measured edge of absorption, by our tests."], "values": {"r²SCAN_gap_without_the_coupling_eV": 3.06, "r²SCAN_gap_with_the_coupling_eV": 3.06, "valence_top_at": "zone-boundary point k = (0, 0, 0.5)", "conduction_bottom_at": "Γ", "valence_spin_splitting_meV": 0, "conduction_spin_splitting_meV": 0, "conduction_spin_splitting_coefficient_α_eV_Å": "under 0.05"}, "structure": {"cell": {"a": 8.649, "b": 4.851, "c": 7.482}, "sites": [["Ga", "2a", 0, 0.0274, 0], ["Nb", "2b", 0.5, 0.0114, 0.1856], ["Nb", "4c", 0.1914, 0.488, 0.7612], ["O", "2a", 0, 0.2435, 0.3108], ["O", "2a", 0, 0.2571, 0.6676], ["O", "2b", 0.5, 0.1556, 0.9682], ["O", "4c", 0.1582, 0.3023, 0.9905], ["O", "4c", 0.3234, 0.2374, 0.6535], ["O", "4c", 0.3394, 0.2557, 0.3012]], "relaxed_in": "r²SCAN", "starting_structure": "a calculated one from the Open Quantum Materials Database"}, "ground_state": {"method": "r²SCAN", "program": "dft", "energy_above_hull_meV_per_atom": 90, "magnetic_order": "none"}, "notes_on_the_results": {"notes": ["Without the coupling, neither edge is a threefold level that lies clear of the other bands, so no split-off energy is given.", "Spins at the valence edge: the band's two branches lie within 1 meV of each other. At the zone-boundary point k = (0, 0, 0.5) the level is fourfold, or nearly, so no one linear coefficient describes it.", "Spins at the conduction edge: the band's two branches lie within 1 meV of each other. Near Γ they have no splitting that is linear in k, or one with a coefficient under 0.05 eV Å. The fit gives about 0.028, which is too small to be resolved here.", "The remaining notes are on the crystal's structure and ground state.", "The crystal's relaxation began in space group P2_1 with 26 atoms in the primitive cell, and ended within 0.03 Å of the higher symmetry of space group Pmc2_1."]}, "run_times": {"this_property": ["r²SCAN+SOC single point with band energies (26 atoms, 36 k-points, with a search for the band edges over many further k-points): 1.9 min on 16 vCPUs (AMD EPYC)."]}}